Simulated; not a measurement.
{"property": "adsorption energy", "adsorbate": "pyrrole", "adsorbate_name": "pyrrole", "adsorbate_formula": "C4H5N", "surface": "Mo(110), with half a layer of O in threefold hollows (2×1)", "series": ["Adsorption of aromatic rings on Mo(110), with half a layer of O in threefold hollows (2×1), changing the ring", "Adsorption of pyrrole on metals with adsorbed O, changing the metal, with its usual cover of O", "Adsorption of pyrrole on the metals, nitrides and oxides that meet in selective deposition, changing the surface"], "definition": "The energy of the slab with one adsorbate, less those of the relaxed clean slab and the free adsorbate, so that a negative one means binding. It has no zero-point, thermal or spin–orbit term.", "method": "Plane-wave PAW DFT, with a dipole correction and Gaussian smearing of 0.2 eV, extrapolated to none. r²SCAN+rVV10 relaxed the slabs at a cutoff of 570 eV with a Γ-centred 3×3 mesh. rev-vdW-DF2 and vdW-DF2 each relaxed the lowest structure and its references again, with no search of its own (so a looser form may be lower in it) and with the slab scaled to its own lattice, at 510 eV (570 for vdW-DF2). The free adsorbate is in a box, at Γ with 0.01 eV of smearing, relaxed from a conformer that the learned potential OrbMol chose. The DFT code's cutoffs are the middle of a smooth edge, and its single points have its search for lower electronic states. The slab's runs have no spin.", "slab": "The slab was cut from the bulk crystal, with 4 atomic layers. The lowest 2 are held at the bulk's places. Its cell has 64 Mo and 8 O, and one adsorbate on one side, which is 0.89 per nm².", "search": "The learned potential PET-MAD with D3 and another learned potential proposed poses from 240 starts and 64 further moves. DFT took a few steps in 10 trials, and went on to relax 4. The search was for the whole molecule, and didn't look for its reactions, whose products may lie much lower. Starts were put in contact, so a barrier may lie between the gas and a structure here.", "known_errors": "This sort of face wasn't checked against measurements. On others r²SCAN+rVV10 mostly bound small adsorbates too strongly, with mean errors of 23% for atoms, radicals and CO on bare metals, 31% for other molecules there and 41% on bare conducting compounds. Against the RPA on its own structures, on Cu, Ru, Mo and TiN, r²SCAN+rVV10 bound molecules more strongly by 0.42 eV on average (44%, in 38 cases), and atoms and radicals by 0.45 eV (12%, in 17). rev-vdW-DF2 did so by 21% and 13%. In 70 random cases, two searches that were at least as thorough as this one differed by over 0.05 eV in five (by up to 1.2 eV, or about 50%), and in a sixth only one of them found a minimum with the molecule whole. So a lower structure is missed in a few per cent or more. In 25 cases, 1.3 to 2 times the area moved the energy by 0.02 eV on average (1%), and 0.19 at most. On ten metallic faces two more held layers moved CO's and O's energies by 0.06 eV on average (2%), and by 0.13 at most.", "notes": ["The pattern of O is borrowed from W(110)."], "adsorption_energy_eV": {"r²SCAN+rVV10": -1.05, "rev-vdW-DF2": -0.89, "vdW-DF2": -0.7}, "agreement": "The 3 functionals agree on the sign. They span 0.35 eV, or 33% of r²SCAN+rVV10's value.", "log10_of_the_desorption_rate_per_s": {"about": "Only an estimate, which takes the binding energy for the barrier. Its prefactor of 1e16 per second is assumed, and could be off by two or three powers of ten. Each 0.1 eV of error in the energy is about another, and r²SCAN+rVV10 mostly binds too strongly, so the true rate is probably higher, and may lie outside the range. A reaction may come first.", "150 °C": {"r²SCAN+rVV10": 3, "range_over_the_functionals": [3, 8]}, "300 °C": {"r²SCAN+rVV10": 7, "range_over_the_functionals": [7, 10]}}, "in_r²SCAN+rVV10": {"geometry": {"about": "A bond here is a distance within 0.4 Å of the sum of two covalent radii, or 0.3 Å with H, and a partial one within about 0.7 Å.", "binding": "Its C is near enough to the surface's Mo for a long or partial bond. It donates 1 hydrogen bond.", "bonds_to_the_surface": {"adsorbate C (which had bonds to 1 C, 1 H and 1 N) to surface Mo (which had 1 O among its neighbours)": {"ang": [2.78], "bond_index_ICOBI": [0.14]}}, "hydrogen_bonds_ang": [{"adsorbate N–H···O": 2.22}], "height_of_its_lowest_C_over_the_outermost_O_ang": 1.56, "its_most_changed_bonds_free_and_adsorbed_ang": {"C–C": [[1.375, 1.402], [1.374, 1.38], [1.418, 1.413]], "C–N": [[1.369, 1.383], [1.369, 1.356]]}, "angles_free_and_adsorbed_deg": {"at its bonded C": [[107.6, 121.1, 131.3], [106.5, 120.8, 128.4]]}, "largest_move_in_the_slab_but_for_H_ang": {"Mo": 0.13}, "shortest_distance_to_its_periodic_images_ang": 6.99}, "parts_of_the_energy_eV": {"straining_the_slab": 0.13, "straining_the_adsorbate": 0.12, "joining_the_two_in_those_shapes": -1.3}, "rVV10's_term_within_the_whole_eV": -0.47, "bader_charges_e": {"net_on_the_adsorbate's_atoms": 0.18, "at_its_closest_bonds_before_and_after": {"adsorbate C (which had bonds to 1 C, 1 H and 1 N)": [0.39, 0.28], "surface Mo (which had 1 O among its neighbours)": [0.37, 0.45]}}, "dipole_of_the_free_adsorbate_debye": 1.89, "work_function_clean_and_covered_eV": [5.17, 4.33], "d_band_centre_of_the_clean_site_from_the_fermi_level_eV": {"Mo": -0.37}, "other_relaxed_structures": [{"binding": "No atom of it is within bonding distance of the surface. It donates 1 hydrogen bond.", "energy_from_the_same_zero_eV": -0.97}], "structure": {"about": "In Å, from the slab's nearest atom, with z along the outward normal.", "cell_ang": [[10.891, 0.0, 0.0], [-3.63, 10.268, 0.0], [0.0, 0.0, 29.0]], "adsorbate": ["C 3.17 -2.72 2.22", "C 3.99 -1.69 1.70", "C 3.18 -0.56 1.54", "N 1.93 -0.90 2.02", "C 1.91 -2.20 2.39", "H 3.47 -3.74 2.44", "H 5.06 -1.72 1.57", "H 3.48 0.48 1.47", "H 1.10 -0.33 1.90", "H 1.00 -2.67 2.71"], "nearest_atoms_of_the_slab": ["O 0.00 0.00 0.00", "O 6.38 -2.58 -0.02", "O 5.53 0.04 -0.01", "O 0.85 -2.59 -0.05", "O 4.54 2.55 -0.02", "Mo 4.00 -0.88 -1.09", "Mo 3.11 1.75 -1.23", "Mo 1.42 -0.95 -1.14", "Mo 4.93 -3.40 -1.21", "O 1.81 -5.15 -0.02", "Mo 6.88 -0.94 -1.15", "Mo 2.32 -3.52 -1.14", "Mo 0.52 1.62 -1.15", "Mo 5.97 1.62 -1.16"]}}, "as_the_other_functionals_relaxed_it": {"rev-vdW-DF2": {"lattice_longer_by_percent": 0.1, "distance_from_its_C_to_Mo_ang": 2.8}, "vdW-DF2": {"lattice_longer_by_percent": 2.7, "binding": "No atom of it is within bonding distance of the surface, and it has no ordinary hydrogen bond.", "distance_from_its_C_to_Mo_ang": 3.23}}, "orbital_levels_from_the_vacuum_eV": {"about": "An empty level within 1.2 eV of the vacuum is left out.", "r²SCAN+rVV10": {"free_adsorbate": {"highest_filled": -5.29}}}, "runs_below": "They are those on the slab with its adsorbate, and any that ran out of memory. The references' had like inputs, and are left out with their warnings. The first steps were stopped after six on purpose, which the DFT code can call a failure.", "run_times": ["relaxations with a learned potential, and not DFT (82 atoms): 44 s on one shared H100.", "search for poses with the learned potential PET-MAD-S 1.6.0 and D3 (82 atoms): 1,011 s on 16 vCPUs (AMD EPYC).", "r²SCAN+rVV10 first steps from several poses in the DFT code, 3 runs (82 atoms): 1,091 to 2,482 s each on 8 vCPUs (AMD EPYC).", "r²SCAN+rVV10 relaxation, 4 runs (82 atoms): 640 to 2,154 s each on 8 vCPUs (AMD EPYC).", "r²SCAN+rVV10 single point, 2 runs (82 atoms): 219 to 392 s each on 16 vCPUs (AMD EPYC).", "run in the DFT code that needed more memory, 2 runs: 130 to 353 s each on 8 vCPUs (AMD EPYC).", "rev-vdW-DF2 relaxation (82 atoms): 428 s on 8 vCPUs (AMD EPYC).", "rev-vdW-DF2 single point (82 atoms): 99 s on 16 vCPUs (AMD EPYC).", "vdW-DF2 relaxation (82 atoms): 828 s on 16 vCPUs (AMD EPYC).", "vdW-DF2 single point (82 atoms): 102 s on 16 vCPUs (AMD EPYC)."]}